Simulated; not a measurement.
{"property": "migration barrier of a dopant or an impurity", "host": "SiGe", "host_structure": "ordered zinc-blende", "guest": "Sb", "defect": "interstitial Sb", "charge": -1, "unpaired_electrons": 0, "choice_of_charge": "A rough first look in r²SCAN tried the charges +3, +1, 0 and −1. This one was taken as the lowest of those over part of the gap. It needn't be the stable one at a given Fermi level.", "definition": "The highest point of the lowest path that was found on which the guest can travel without end in at least one direction, counted from the defect's lowest form (a form is a relaxed local minimum), at a fixed charge and spin. As for diffusion in equilibrium, the path needn't pass through that form, though a guest that starts there has to get out of it first. The guest may take a host atom's site while that atom stays beside it (within 3.3 Å for the lowest form, unless the path has a lower one, and about 4.7 Å on the way, or 0.3 Å more in the larger cell). It leaves out the energy to form the defect, and any trapping at others.", "method": "Plane-wave PAW DFT in our DFT code, on the host's r²SCAN lattice, with the supercell fixed and all atoms free. Forms were relaxed from many starts and joined by climbing-image elastic bands, in r²SCAN at 420 eV, in 64 sites with 2×2×2 k-points. The search then went on from its low forms and hops in 216 sites with one mean-value k-point. In all it took 132 relaxations and 116 bands in r²SCAN. r²SCAN's barrier is from single points on the deciding structures, at 520 eV with 2×2×2 k-points. HSE06's adds to each of those the change from r²SCAN to HSE06 in the 64-site cell, where both relaxed the forms and the bands. HSE06 had no search of its own. The barrier has no spin polarisation. Single points at 420 eV, with the searches' k-points, then tested the lowest form and the highest saddle against r²SCAN's triplet and, if that lay under 2.5 eV above, against a start with opposite spins. Warnings about magnetism can come from those. A charged cell has a uniform background, and no correction, which would nearly cancel in a barrier. There is no zero-point, thermal, spin–orbit or added dispersion term.", "known_errors": "Against measured barriers of interstitials, r²SCAN missed 13 in covalent semiconductors, mostly silicon, by 0.11 eV on average (at worst 0.75 too low); 5 of H, Li and He in TiO₂, SnO₂ and In₂O₃ by 0.42 eV on average (at worst 1.15 too low); and 10 loosely measured ones, most in nitrides, by 0.43 eV on average (at worst 1.15 too low). HSE06 did about as well. None was of a halogen or in HfO₂, ZrO₂ or Al₂O₃, and a measured barrier can include trapping or be along a harder direction. The search can miss a lower form or path. A second one, with other random starts and twice the effort, moved 3 of 97 barriers by over 0.1 eV. VASP, on the same structures, came within 0.02 eV of 18 r²SCAN barriers of closed-shell defects in hosts with a gap, on average, and 0.11 at worst.", "migration_barrier_eV": {"r2SCAN": 0.89, "HSE06": 0.94}, "r2SCAN_barrier_is_for_travel": "within the (1 -1 -1) plane", "directions": {"about": "These are r²SCAN's as relaxed, and those by extent count from form A. Directions and planes are in the conventional cell, and stand for their equivalents, which together may span more dimensions than one path does. All but the lowest had a lighter search, and so are upper bounds.", "r2SCAN_barriers_by_extent_of_travel_eV": {"within the (1 -1 -1) plane": 0.83, "in all three dimensions": 0.89}}, "path": {"about": "Structures and energies here are r²SCAN's as relaxed, before the final single points, and energies count from form A. A letter stands for all of a form's copies by symmetry, and a hop may be taken either way. Up to five of the lowest forms are listed, with those on the path. Other atoms than those named may lie well off their sites. A hop's end can differ from its form's energy, since with few k-points the copies do, and since nearly alike structures count as one form.", "forms": {"A": {"r2SCAN_energy_eV": 0.0, "is": "Sb between the sites. Nearest to the guest are 1 Si at 2.43 Å, 1 Ge at 2.55 Å and 2 Si at 2.87 to 2.88 Å."}, "B": {"r2SCAN_energy_eV": 0.08, "is": "Sb between the sites, with a displaced Ge atom 3.5 Å from it. Nearest to the guest are 1 Si at 2.43 Å, 1 Ge at 2.55 Å and 2 Si at 2.88 to 2.89 Å."}, "C": {"r2SCAN_energy_eV": 0.2, "is": "Sb between the sites, with a displaced Si atom 2.5 Å from it. Nearest to the guest are 1 Si at 2.48 Å, 2 Ge at 2.52 to 2.58 Å and 1 Si at 3.00 Å."}, "D": {"r2SCAN_energy_eV": 0.21, "is": "Sb on a site of Si, with a displaced Si atom 2.7 Å from it. Nearest to the guest are 4 Ge at 2.62 to 2.74 Å and 1 Si at 2.68 Å."}, "E": {"r2SCAN_energy_eV": 0.23, "is": "Sb between the sites, with a displaced Si atom 2.5 Å from it. Nearest to the guest are 1 Si at 2.48 Å, 2 Ge at 2.53 to 2.57 Å and 2 Si at 3.00 to 3.10 Å."}, "F": {"r2SCAN_energy_eV": 0.3, "is": "Sb between the sites. Nearest to the guest are 1 Si at 2.42 Å, 1 Ge at 2.66 Å, 2 Si at 2.71 to 2.72 Å and 1 Ge at 2.87 Å."}, "G": {"r2SCAN_energy_eV": 0.54, "is": "Sb between the sites, with a displaced Ge atom 3.2 Å from it. Nearest to the guest are 3 Si at 2.48 to 2.67 Å and 1 Ge at 2.74 Å."}}, "hops": [{"hop": 1, "between": ["E", "A"], "largest_moves": "Ge by 1.1 Å and Sb by 1.0 Å", "r2SCAN_energies_along_it_eV": [0.23, 0.28, 0.39, 0.2, 0.0]}, {"hop": 2, "between": ["E", "C"], "largest_moves": "Si by 0.8 Å, Si by 0.7 Å and Sb by 0.7 Å", "r2SCAN_energies_along_it_eV": [0.23, 0.42, 0.55, 0.55, 0.29, 0.2]}, {"hop": 3, "between": ["A", "G"], "largest_moves": "Ge by 1.1 Å and Sb by 0.6 Å", "r2SCAN_energies_along_it_eV": [0.0, 0.12, 0.46, 0.6, 0.59]}, {"hop": 4, "between": ["G", "B"], "largest_moves": "Si by 1.7 Å, Sb by 1.2 Å and Si by 1.0 Å", "r2SCAN_energies_along_it_eV": [0.54, 0.62, 0.69, 0.83, 0.78, 0.39, 0.01], "is_the_highest": true}], "a_sequence_of_hops_that_repeats": [1, 2, 1, 3, 4, 4, 3], "at_the_highest_saddle": "Nearest to the guest are 3 Si at 2.50 to 2.61 Å and 1 Ge at 2.88 Å."}, "r2SCAN_as_relaxed_by_sites_in_the_supercell_eV": {"64": 0.78, "216": 0.83, "64, for the larger cell's form and saddle": 0.78}, "structures": {"about": "The cells are the host's r²SCAN ones. The atoms are those within 4.5 Å of the guest, in Å from it, as r²SCAN relaxed them. The saddle needn't lie beside the lowest form.", "space_group": "F-43m (216)", "conventional_cell_ang": [[5.545, 0.0, 0.0], [0.0, 5.545, 0.0], [0.0, 0.0, 5.545]], "supercell_ang": [[0.0, 0.0, 16.635], [16.635, 0.0, 0.0], [0.0, 16.635, 0.0]], "lowest_form": ["Sb 0.00 0.00 0.00", "Si -0.37 0.33 2.38", "Ge 1.79 -1.81 -0.12", "Si 0.03 2.59 -1.23", "Si -2.60 -0.05 -1.22", "Ge -2.18 2.16 -0.16", "Si 2.99 -0.20 -1.40", "Si 0.18 -3.01 -1.39", "Ge 1.50 1.25 -2.69", "Ge -1.27 -1.52 -2.68", "Si -2.01 1.98 2.14", "Ge 1.63 1.30 3.13", "Ge -1.33 -1.67 3.14", "Si 0.16 -0.18 -4.08", "Si 2.89 2.54 1.49", "Si -2.57 -2.92 1.50", "Ge 1.50 3.92 0.11", "Ge -3.95 -1.53 0.11", "Ge 4.29 1.16 0.09", "Ge -1.18 -4.32 0.10"], "highest_saddle": ["Sb 0.00 0.00 0.00", "Si -0.30 -0.26 -2.47", "Si 2.22 -0.77 0.96", "Si -0.61 2.40 0.83", "Ge -2.02 -1.95 -0.65", "Ge -2.06 0.87 2.21", "Si 1.25 2.77 -0.80", "Ge 0.72 -2.10 2.30", "Ge 1.44 1.45 -2.66", "Si -0.73 -3.37 0.82", "Si -3.41 -0.62 0.82", "Si -0.69 -0.60 3.57", "Ge 3.50 -2.04 -0.58", "Ge 0.79 -2.08 -3.49", "Ge -2.14 0.86 -3.46", "Ge -2.12 3.59 -0.59", "Ge 3.49 0.78 2.25", "Ge 0.73 3.68 2.33", "Si 2.07 -3.40 -1.95"]}, "warnings_in_any_run_including_those_set_aside": {"cutoff_below_recommended": "The cutoff of 420 eV is below the recommended 500 eV.", "neb_end_point": "The last end point is at least 0.020 eV higher than another geometry on the same side of the energy maximum, so the barrier from this end point is underestimated.", "lost_moment": "An atom or the cell lost its initial magnetic moment.", "barrier_in_doubt": "The path is highest at an end point, so it has no barrier, to the accuracy of force_tolerance.", "gap_may_close": "The band gap may be spurious or overestimated because this calculation uses exact exchange with too few k-points."}, "run_times": ["a first look at one charge, with several r²SCAN relaxations side by side, in our DFT code (65 atoms): 641 s on 16 vCPUs (AMD EPYC).", "a stretch of the search, which is many r²SCAN relaxations and elastic bands, in our DFT code, 9 runs (65 to 217 atoms): 5,455 to 7,009 s each on 16 vCPUs (AMD EPYC).", "r²SCAN single point, in our DFT code, 2 runs (65 atoms): 46 to 56 s each on 16 vCPUs (AMD EPYC).", "r²SCAN single point, at the higher cutoff and on the finer mesh, in our DFT code, 6 runs (217 atoms): 286 to 382 s each on 16 vCPUs (AMD EPYC).", "relaxations in r²SCAN and then in HSE06, in our DFT code, 2 runs (65 atoms): 188 to 190 s each on 16 vCPUs (AMD EPYC).", "elastic bands in r²SCAN and then in HSE06, with their ends' relaxations, in our DFT code, 4 runs (65 atoms): 1,304 to 1,507 s each on 16 vCPUs (AMD EPYC).", "HSE06 single point, in our DFT code (65 atoms): 137 s on 16 vCPUs (AMD EPYC).", "r²SCAN single points that test a closed shell against spin-polarised states, in our DFT code (217 atoms): 803 s on 16 vCPUs (AMD EPYC).", "r²SCAN and HSE06 single points that test a closed shell against spin-polarised states, in our DFT code, 2 runs (65 atoms): 1,029 to 1,139 s each on 16 vCPUs (AMD EPYC)."]}